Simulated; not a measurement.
{"material": "amorphous Ge₃₅Sb₂₁Se₄₄", "family": "infrared chalcogenide glasses", "design": {"base": "Se", "second": "Ge", "second_percent": 35, "third": "Sb", "third_percent": 21, "fourth": null, "fourth_percent": 0}, "nominal_atomic_percent": {"Ge": 35.0, "Sb": 21.0, "Se": 44.0}, "method": "One cell of this glass, which learned potentials quenched from the melt and DFT then relaxed. One cell's values scatter about the glass's. The melts were cooled under a load, which was chosen to bring six trial glasses near their measured densities. So fast a quench leaves more disorder than a real glass has, and the composition may really crystallise or unmix. VASP then calculated the cells in r²SCAN+rVV10 at one k-point, without spin. A cell counts as relaxed if no force is over 0.15 eV/Å. A learned potential proposes how the ions follow a strain or a field, and directions in which it slides are pinned. That can leave one cell's modulus a fifth too high. The moduli are Voigt's averages, an upper bound. Neighbours are counted within 0.4 Å of the sum of their covalent radii but not across four-membered rings, and their means are over the atoms. The mean bond length averages each kind of bond's median. The formation energy is from the elements' crystals and molecules, whose runs had their own cutoff and k-meshes, with no correction. The electrons' responses are plain r²SCAN's. The spectrum is of independent electrons on a finer mesh, with the empty bands raised by HSE06's shift. Tauc's line is fitted where α is 100,000 to 400,000 per cm. The index is at 1550 nm, from that spectrum alone. The index leaves out the defects' absorption, below the Tauc gap or under 0.25 eV in r²SCAN. A nearly gapless cell's index can be a fifth from the others'.", "check_against_measurements": {"summary": "Against measurements on chalcogenide films and glasses, this method's mean error, and its root-mean-square error in a change, were: density 3% low and 4% (32 cases, and 1 with no value); Young's modulus 14% low and 20% (32 cases); index 7% high and 11% (18 cases); dielectric constant κ 4% high and 24% (8 cases, and 2 with no value); Tauc gap 22% low and 29% (27 cases). Over amorphous materials of all sorts, they were 1% high and 2% for 50 bond lengths, and 1% high and 13% for 53 coordination numbers. Between like materials the Tauc gap did no better than predicting no change. There were too few cases to judge dielectric constant κ. No formation energy or thermal conductivity was compared.", "properties": {"density": {"bar": "met", "least_change_taken_as_resolved": "10%"}, "Young's modulus": {"bar": "missed, with an error in a change of 20%, against a bar of 13% and 44% for predicting no change", "least_change_taken_as_resolved": "22%"}, "refractive index": {"bar": "missed, with an error in a change of 11%, against a bar of 3.5% and 22% for predicting no change", "least_change_taken_as_resolved": "13%"}, "mean bond length": {"bar": "missed, with an error in a change of 2.7% among films, against a bar of 2% and 22% for predicting no change", "least_change_taken_as_resolved": "4%"}, "mean coordination number": {"bar": "missed, with an error in a change of 13% (15% among films), against a bar of 10% and 69% for predicting no change", "least_change_taken_as_resolved": "17%"}}, "failed": {"Tauc gap, between like materials": "an error in a change of 29%, against a bar of 9% and 24% for predicting no change"}}, "atoms_in_the_cell": {"Ge": 34, "Sb": 20, "Se": 43}, "density_g_per_cm3": 4.993, "youngs_modulus_gpa": 24.107, "mean_coordination": 2.969, "mean_bond_length_angstrom": 2.562, "formation_energy_ev_per_atom": -0.086, "bulk_modulus_gpa": 20.102, "shear_modulus_gpa": 9.271, "failures": [], "structure_from_the_learned_potential": {"cubic_cell_side_angstrom": 13.958, "positions_angstrom": {"Ge": [[0.548, 6.905, 4.756], [5.66, 5.194, 13.202], [11.004, 1.078, 8.329], [10.544, 7.816, 5.859], [5.949, 7.6, 13.784], [2.569, 3.7, 12.577], [4.956, 4.502, 3.479], [2.285, 11.016, 1.187], [1.707, 0.495, 3.927], [4.317, 11.567, 13.841], [6.754, 10.451, 11.637], [10.78, 7.275, 3.52], [6.395, 6.674, 9.551], [0.087, 11.377, 11.37], [13.691, 6.735, 8.19], [8.072, 11.14, 3.929], [10.523, 9.142, 9.492], [4.903, 13.365, 9.105], [5.554, 11.485, 3.26], [11.782, 10.054, 11.443], [5.495, 13.661, 13.24], [2.08, 2.167, 1.927], [12.254, 13.383, 5.512], [0.738, 1.028, 12.081], [8.168, 8.513, 8.77], [13.831, 5.07, 11.089], [7.524, 6.813, 1.627], [12.126, 9.631, 6.283], [11.273, 13.228, 13.007], [2.439, 13.172, 11.884], [9.471, 5.029, 11.515], [9.257, 1.504, 10.765], [10.376, 7.415, 13.704], [9.88, 0.065, 5.31]], "Sb": [[9.227, 1.001, 2.997], [1.665, 11.999, 5.268], [5.595, 0.99, 5.565], [2.563, 7.733, 12.812], [3.138, 10.177, 3.601], [4.468, 3.44, 1.008], [9.359, 8.75, 1.855], [6.776, 2.713, 10.423], [12.33, 12.694, 1.431], [7.314, 5.914, 5.9], [2.747, 4.492, 5.014], [13.011, 11.133, 4.28], [11.956, 1.53, 2.059], [11.432, 6.628, 9.544], [10.653, 5.436, 7.034], [2.839, 1.777, 6.049], [8.914, 4.413, 1.618], [4.953, 10.011, 7.196], [1.094, 11.341, 8.648], [6.359, 1.214, 1.295]], "Se": [[8.908, 12.594, 2.061], [10.047, 11.239, 12.563], [9.802, 2.067, 6.558], [8.678, 7.333, 12.004], [6.063, 6.783, 3.646], [9.556, 13.507, 9.418], [0.373, 2.394, 0.097], [12.388, 8.056, 12.65], [4.451, 12.523, 6.695], [13.098, 0.17, 7.642], [10.943, 5.104, 0.127], [4.707, 13.79, 2.831], [4.305, 5.01, 11.256], [1.192, 4.195, 2.971], [0.99, 5.634, 13.296], [7.998, 4.754, 9.205], [7.187, 12.915, 11.811], [3.78, 7.315, 1.075], [0.976, 13.029, 1.02], [9.833, 1.153, 13.109], [6.719, 3.362, 4.631], [7.623, 3.765, 12.885], [5.451, 1.703, 8.212], [6.085, 10.525, 1.091], [0.913, 9.493, 0.001], [11.192, 2.768, 9.955], [0.319, 8.643, 6.806], [13.042, 7.788, 3.023], [8.301, 12.439, 5.993], [13.272, 5.188, 6.324], [10.284, 4.947, 3.785], [1.522, 6.215, 9.574], [2.292, 13.555, 9.393], [6.907, 10.589, 8.996], [11.378, 10.906, 8.086], [1.15, 2.876, 10.541], [4.145, 1.1, 11.873], [8.334, 8.654, 6.254], [13.267, 1.325, 4.376], [12.774, 13.639, 11.13], [4.264, 10.434, 11.777], [5.25, 6.47, 7.314], [3.035, 9.541, 8.828]]}}, "structure_relaxed_by_dft": {"cubic_cell_side_angstrom": 14.028, "positions_angstrom": {"Ge": [[0.541, 6.895, 4.821], [5.746, 5.218, 13.221], [11.036, 1.097, 8.364], [10.633, 7.867, 5.897], [5.981, 7.671, 13.871], [2.593, 3.69, 12.571], [4.984, 4.508, 3.44], [2.323, 11.089, 1.149], [1.734, 0.391, 3.919], [4.394, 11.691, 13.94], [6.814, 10.57, 11.701], [10.885, 7.294, 3.548], [6.376, 6.71, 9.597], [0.1, 11.448, 11.64], [13.711, 6.826, 8.254], [8.123, 11.135, 3.889], [10.527, 9.2, 9.621], [4.901, 13.526, 9.141], [5.581, 11.637, 3.294], [11.867, 10.126, 11.552], [5.504, 13.819, 13.303], [2.018, 2.137, 1.858], [12.283, 13.518, 5.529], [0.727, 1.078, 12.112], [8.2, 8.508, 8.822], [13.922, 5.127, 11.174], [7.571, 6.808, 1.635], [12.152, 9.735, 6.359], [11.315, 13.33, 13.076], [2.444, 13.283, 11.859], [9.502, 5.028, 11.553], [9.277, 1.572, 10.831], [10.409, 7.406, 13.762], [9.91, 0.052, 5.318]], "Sb": [[9.316, 0.922, 2.944], [1.597, 11.963, 5.353], [5.617, 1.024, 5.545], [2.655, 7.794, 12.906], [3.164, 10.295, 3.594], [4.461, 3.494, 0.971], [9.428, 8.733, 1.87], [6.686, 2.697, 10.48], [12.475, 12.678, 1.393], [7.357, 5.937, 5.964], [2.761, 4.458, 4.985], [12.976, 11.241, 4.319], [12.085, 1.452, 2.11], [11.446, 6.661, 9.643], [10.703, 5.48, 7.107], [2.861, 1.774, 6.01], [8.95, 4.4, 1.66], [4.95, 10.083, 7.262], [1.093, 11.321, 8.83], [6.384, 1.327, 1.277]], "Se": [[9.141, 12.513, 2.098], [10.084, 11.332, 12.607], [9.753, 2.049, 6.608], [8.639, 7.32, 12.126], [6.123, 6.79, 3.685], [9.601, 13.614, 9.512], [0.283, 2.502, 14.022], [12.441, 8.11, 12.766], [4.467, 12.579, 6.749], [13.119, 0.131, 7.691], [10.973, 5.103, 0.153], [4.701, 13.963, 2.871], [4.445, 4.908, 11.215], [1.164, 4.202, 2.978], [1.104, 5.69, 13.355], [7.944, 4.748, 9.306], [7.223, 13.031, 11.886], [3.837, 7.38, 1.126], [1.017, 13.1, 0.904], [9.888, 1.198, 13.18], [6.727, 3.32, 4.575], [7.702, 3.781, 12.959], [5.413, 1.837, 8.233], [6.149, 10.633, 1.12], [0.969, 9.511, 13.986], [11.257, 2.806, 9.97], [0.312, 8.714, 6.824], [13.159, 7.708, 3.001], [8.554, 12.273, 6.001], [13.294, 5.184, 6.406], [10.387, 4.967, 3.789], [1.494, 6.309, 9.628], [2.264, 13.626, 9.38], [6.937, 10.625, 9.018], [11.504, 10.953, 8.233], [1.129, 2.915, 10.521], [4.144, 1.129, 11.874], [8.345, 8.584, 6.238], [13.342, 1.381, 4.435], [12.83, 13.713, 11.215], [4.301, 10.602, 11.848], [5.266, 6.504, 7.33], [3.064, 9.549, 8.942]]}}, "run_times": ["melt and quench on a learned NEP in LAMMPS, and an anneal on PET-MAD-S 1.6, 6 runs (97 to 103 atoms): 1,089 to 1,382 s each on 4 vCPUs (AMD EPYC).", "r²SCAN+rVV10 relaxation in VASP, 6 runs (97 to 103 atoms): 425 to 3,477 s each on 16 vCPUs (AMD EPYC).", "r²SCAN response to a field in VASP, 3 runs (97 to 103 atoms): 2,613 to 4,188 s each on 16 vCPUs (AMD EPYC, Intel Xeon).", "r²SCAN+rVV10 force constants in VASP, 3 runs (97 to 103 atoms): 538 to 607 s each on 16 vCPUs (AMD EPYC).", "r²SCAN+rVV10 elastic constants in VASP, 6 runs (97 to 103 atoms): 620 to 1,033 s each on 16 vCPUs (AMD EPYC, Intel Xeon).", "HSE06 levels in VASP, 4 runs (97 to 103 atoms): 174 to 256 s each on 16 vCPUs (AMD EPYC).", "r²SCAN optical spectrum in VASP, 4 runs (97 to 103 atoms): 306 to 760 s each on 16 vCPUs (AMD EPYC, Intel Xeon).", "r²SCAN response to a field in VASP, with no result: 5,155 s on 16 vCPUs (AMD EPYC)."]}